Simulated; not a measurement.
{"formula": "Cd2ZnTe3", "space_group": "Cc", "property": "spin–orbit splittings at the band edges", "method": {"name": "r²SCAN with spin–orbit coupling", "program": "dft", "known_error": "In our tests on 11 semiconductors with no atom heavier than tellurium, r²SCAN's split-off energies were typically 5% under the measured ones (in Carrier and Wei, arXiv:cond-mat/0403409), while its gaps are usually too narrow, and its spin splittings have had only one test against measurement (Sakano et al., arXiv:1205.3005)."}, "notes": ["The bands, and so the gap, were made self-consistent with spin–orbit coupling, with no atom moved.", "The remaining notes are on the crystal's structure and ground state.", "The gap in r²SCAN+rVV10 is typically 20 to 30% too narrow, by our tests.", "With spin–orbit coupling a gap in r²SCAN+rVV10 is usually too narrow, so it needn't be nearer the real one than the gap without."], "structure": {"cell": {"a": 7.791, "b": 13.542, "c": 7.771, "beta": 109.16}, "sites": [["Cd", "4a", 0, 0.0845, 0], ["Cd", "4a", 0.0022, 0.2542, 0.4994], ["Zn", "4a", 0.0006, 0.4203, 0.9987], ["Te", "4a", 0.1166, 0.4253, 0.3602], ["Te", "4a", 0.1208, 0.2601, 0.8823], ["Te", "4a", 0.1423, 0.0843, 0.3832]], "relaxed_in": "r²SCAN+rVV10", "starting_structure": "a calculated one from the Alexandria database"}, "values": {"r²SCAN_gap_without_the_coupling_eV": 1.38, "r²SCAN_gap_with_the_coupling_eV": 1.12, "valence_top_at": "Γ", "conduction_bottom_at": "Γ", "valence_spin_splitting_meV": 0, "valence_spin_splitting_coefficient_α_eV_Å": "under 0.05", "conduction_spin_splitting_meV": 0, "conduction_spin_splitting_coefficient_α_eV_Å": "under 0.05"}, "ground_state": {"method": "r²SCAN+rVV10", "program": "dft", "energy_above_hull_meV_per_atom": 4, "magnetic_order": "none"}, "notes_on_the_results": {"notes": ["Without the coupling, the valence edge at Γ has three levels within 15 meV. With it, the second pair of levels there lies 8.7 meV lower than the first, and the third 841 meV lower. The closest fit to one threefold level has a split-off energy of 836 meV. That doesn't count as a value, since without the coupling another level lies 803 meV lower, and the coupling here may be strong enough to mingle the two.", "Without the coupling, the conduction edge isn't a threefold level that lies clear of the other bands, so it gets no split-off energy.", "Spins at the valence edge: the band's two branches lie within 1 meV of each other. Near Γ they have no splitting that is linear in k, or one with a coefficient under 0.05 eV Å. The fit gives about 0.040, which is too small to be resolved here.", "Spins at the conduction edge: the band's two branches lie within 1 meV of each other. Near Γ they have no splitting that is linear in k, or one with a coefficient under 0.05 eV Å. The fit gives about 0.005, which is too small to be resolved here."]}, "run_times": {"this_property": ["r²SCAN single point, 2 runs (12 atoms): 16 s (3×3×3 k-mesh) and 49 s (108 k-points) on 4 vCPUs (AMD EPYC).", "r²SCAN single point with band energies (12 atoms, 3×3×3 k-mesh, bands at 80 k-points): 20 s on 16 vCPUs (AMD EPYC).", "r²SCAN single point with band energies (12 atoms, 3×3×3 k-mesh, bands at 5 k-points): 19 s on 4 vCPUs (AMD EPYC).", "r²SCAN+SOC single point with band energies (12 atoms, 3×3×3 k-mesh, with a search for the band edges over many further k-points): 97 s on 16 vCPUs (AMD EPYC).", "Together these used 37 vCPU-minutes."]}}